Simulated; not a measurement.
{"formula": "ZrRhSn", "space_group": "P-62c", "property": "orbital make-up of the electronic states", "method": {"name": "r²SCAN, with Löwdin's projections of the states", "program": "our DFT code", "known_error": "In our tests on 61 crystals, our DFT code and VASP agreed within 0.05 eV on a centre and 1 point on a share nine times in ten, but another choice of orbitals often changes a share by 10 to 60% of itself, and typically moves a centre by 0.1 eV, or by 0.3 for an early metal's d and 0.7 for a metal's p."}, "notes": ["Our DFT code projects the states on free atoms' orbitals, made orthogonal by Löwdin's method, and our own script averages over energy, so counts and shares are approximate.", "A shell's centre is the mean energy of the middle 80% of its filled states, over all its element's atoms, and its marks are the means around their 10% and 90% points. Its count includes its share of the bonds, so a formally empty shell has one too.", "Energies are from the Fermi level, and states are counted down to −12 eV, or −17 for Zr 4d, Sn 5s and Sn 5p. A shell may have gaps between its marks, so its centre is a mean and needn't be a level. Weight in a distant band can pull a mark far out, and the centre too.", "Densities of states are of both spins, and are converged to about 5%, except beside narrow peaks and in dips. Those at the Fermi level are averaged over about 0.1 eV, so beside a steep edge they take in its tail.", "The rest of the states lies in shells that aren't named, such as most elements' outer s, or in no orbital, as between the atoms. Most metals' empty p shells aren't projected on, so their neighbours' counts and shares take in part of that weight.", "These states are calculated without spin–orbit coupling, which would split Sn 5p."], "values": {"filled_shells": {"Zr 4d": {"electrons_per_atom": 2.9, "centre_eV": -2.51, "lower_mark_eV": -5.7, "upper_mark_eV": -0.6}, "Rh 4d": {"electrons_per_atom": 8.4, "centre_eV": -2.95, "lower_mark_eV": -4.5, "upper_mark_eV": -1.5}, "Sn 5s": {"electrons_per_atom": 1.3, "centre_eV": -8.38, "lower_mark_eV": -9.8, "upper_mark_eV": -4.3}, "Sn 5p": {"electrons_per_atom": 2.9, "centre_eV": -3.42, "lower_mark_eV": -5.9, "upper_mark_eV": -0.9}}, "states_at_the_fermi_level_per_eV_per_atom": 0.4, "mean_states_per_eV_per_atom_in_ranges_from_the_fermi_level": {"−1.5 to 0 eV": 0.58, "−0.3 to 0 eV": 0.3, "0 to 0.3 eV": 0.36, "0 to 1.5 eV": 0.67}, "shares_at_the_fermi_level_percent": {"Zr 4d": 49, "Rh 4d": 24, "Sn 5p": 14, "Sn 5s": 2, "the rest": 11}, "states_at_the_fermi_level_per_eV_per_atom_of_its_element": {"Zr 4d": 0.59, "Rh 4d": 0.29, "Sn 5s": 0.021, "Sn 5p": 0.17}}, "structure": {"cell": {"a": 7.352, "c": 7.299}, "sites": [["Zr", "6h", 0.0162, 0.4056, 0.25], ["Rh", "2b", 0, 0, 0.25], ["Rh", "4f", "1/3", "2/3", 0.5355], ["Sn", "6g", 0.7306, 0, 0]], "relaxed_in": "r²SCAN", "starting_structure": "a calculated one from the Materials Project"}, "ground_state": {"method": "r²SCAN", "program": "our DFT code", "energy_above_hull_meV_per_atom": 0, "magnetic_order": "none"}, "notes_on_the_results": {"notes": ["Within 1.5 eV of the Fermi level the density of states, per eV and atom and averaged over about 0.1 eV, is highest (1.09) at +1.25 eV. Within 1.5 eV of the Fermi level it is lowest (0.13) at +0.35 eV."]}, "run_times": {"this_property": ["Our DFT code, r²SCAN single point with density of states (18 atoms, 180 k-points, 1,089-point k-mesh for the density of states): 55 s on 16 vCPUs (AMD EPYC)."]}}